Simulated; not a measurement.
{"formula": "CeAgCl6", "space_group": "C2/m", "property": "refractive index and optical absorption", "method": {"name": "r²SCAN+rVV10 by independent particles, moved to HSE06's gap, without excitons, local fields, phonons or spin–orbit coupling", "program": "dft", "known_error": "We have no test on magnets, and in our tests on 54 other crystals with direct gaps over 1.2 eV, it missed the refractive index measured below the gap by 3% on average."}, "notes": ["The onsets share the error of HSE06's gap. We have no test on such magnets, and in our tests on 44 magnetic insulators of 3d metals HSE06 missed the measured gap by 0.7 eV on average.", "The remaining notes are on the crystal's structure and ground state.", "Without a U, the gap in r²SCAN+rVV10 of a compound with moments on an open d shell can be several times too narrow.", "r²SCAN+rVV10 can choose the wrong magnetic order, or give one to a crystal that really has none."], "caution": "Some of these results are doubtful; see the notes after them.", "values": {"refractive_index_at_long_wavelengths": 2.15, "electronic_permittivity": 4.63, "refractive_index_at_589_nm": 2.24, "refractive_index_at_589_nm_by_polarisation": {"at 26° from a": 2.0, "along b": 2.35, "at 37° from c": 2.36}, "birefringence_at_long_wavelengths": 0.48, "birefringence_at_589_nm": 0.359, "abbe_number": null, "onset_of_direct_absorption_at_1_per_μm_eV": 1.59, "onset_above_band_gap_eV": 0.18, "onset_of_direct_absorption_at_10_per_μm_eV": 1.59, "direct_absorption_at_589_nm_per_μm": 1.4, "efficiency_of_an_ideal_solar_cell_0.5_μm_thick_by_direct_absorption_percent": 19.6}, "structure": {"cell": {"a": 6.373, "b": 10.706, "c": 6.779, "beta": 100.76}, "sites": [["Ag", "2a", 0, 0, 0], ["Ce", "2c", 0, 0, 0.5], ["Cl", "4i", 0.3534, 0, 0.7481], ["Cl", "8j", 0.1379, 0.1624, 0.2497]], "relaxed_in": "r²SCAN+rVV10", "starting_structure": "a calculated one from the Alexandria database"}, "ground_state": {"method": "r²SCAN+rVV10", "program": "dft", "energy_above_hull_meV_per_atom": 85, "magnetic_order": "antiferromagnetic"}, "notes_on_the_results": {"notes": ["Every transition is moved up by 0.96 eV, which makes the least direct gap 1.59 eV, as in HSE06. The band gap in HSE06 is 1.41 eV, and without phonons nothing is absorbed between the two.", "The transition across r²SCAN+rVV10's least direct gap is weak: its Kane energy 2|p|²/m is 0.02 eV, as a mean over polarisations. No transition at that point up to 3.0 eV higher has a mean Kane energy of 1 eV. But absorption is strong just above that gap, so the transition across the least direct gap doesn't describe the edge.", "Up to 9 eV, the mean ε₂, smoothed by 0.1 eV, has 5 peaks, of which the lowest in energy and the most prominent are 3.4 at 3.1 eV, 3.2 at 4.1 eV, 2.6 at 7.2 eV and 1.8 at 8.5 eV.", "Light of 589 nm lies above the direct gap, so the index there is the real part of a complex one, which we haven't tested and which can change fast with the wavelength. The mean index rises by 0.3444 from 656 to 486 nm, for an Abbe number of 3.6, which doesn't count, since the crystal absorbs at or near those wavelengths.", "Sunlight (AM1.5G) offers 32.5 mA/cm² above the band gap of 1.41 eV, of which a film 500 nm thick on a mirror, with no reflection at its front, absorbs 19.4 by direct transitions. With only the radiative loss of a perfect absorber with that gap, a film's efficiency would be 19.6%. That is as uncertain as the absorption near the edge.", "The shift exceeds the gap that it corrects, so the strength of the absorption near the edge is uncertain. Where that absorption is strong, the index is uncertain too, even at long wavelengths. In a magnet one shift for all transitions is crude, and those within an ion's own shell, which colour many such crystals, are missing. Local fields would lower the index and the absorption most for light polarised perpendicular to its chains. r²SCAN+rVV10 misplaces the f levels of Ce, so the transitions from or to them are unreliable."]}, "run_times": {"this_property": ["HSE06 single point with band energies (16 atoms, 24 k-points, bands at 3 k-points, spin-polarised): 10 min on 16 vCPUs (Intel Xeon).", "r²SCAN+rVV10 single point with independent-particle optics, 2 runs (16 atoms, 96 k-points, spin-polarised): 89 s (1 k-point for the optics, 50 empty bands) and 22 min (105 empty bands, k·p interpolation between the k-points) on 16 vCPUs (Intel Xeon).", "Together these used 9.0 vCPU-hours."]}}